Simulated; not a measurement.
{"formula": "Sr2(O2)F2", "space_group": "C2/m", "property": "Seebeck coefficient against doping and temperature", "of": {"carriers": "electrons"}, "method": {"name": "Boltzmann equation at a constant relaxation time, on HSE06's bands with spin–orbit coupling, as our own script fitted them to its levels and r²SCAN's", "program": "The DFT code and BoltzTraP2 26.3.1", "known_error": "In our only tests with gaps over 1 eV in r²SCAN, on three oxides and TiCoSb, whose gaps reach 2.2 eV, it fell short of all 14 measured coefficients, typically by a third."}, "notes": ["BoltzTraP2 interpolated the bands from 623 k-points that symmetry leaves distinct, and misses further points near the edges by about 1 meV.", "Each mass is that of one parabolic band with as many electrons and the same conductivity or Seebeck coefficient.", "While one sign of carrier conducts, the coefficient depends on how the relaxation time changes with energy, and not on its length. The second set of values has scattering in proportion to the density of states, which in doped crystals missed measurements by more, nearly always falling short, and sometimes had the wrong sign.", "Doping only moves the Fermi level in the static crystal's bands, which is crude at 10²¹ per cm³. Phonon drag and polarons are left out, and whether the crystal can be so doped or so heated isn't calculated.", "The remaining notes are on the crystal's structure and ground state.", "The gap in r²SCAN is typically 20 to 30% too narrow, by our tests."], "caution": "Some of these results are doubtful; see the notes after them.", "structure": {"cell": {"a": 6.43, "b": 4.43, "c": 6.546, "beta": 93.71}, "sites": [["Sr", "4i", 0.1983, 0, 0.7594], ["O", "4g", 0, 0.3318, 0], ["F", "4i", 0.1845, 0, 0.3753]], "relaxed_in": "r²SCAN", "starting_structure": "a calculated one from the Open Quantum Materials Database"}, "values": {"net_doping_per_cm3": [1e+18, 1e+19, 1e+20, 1e+21], "seebeck_coefficient_microvolt_per_K": {"300 K": [-596, -399, -212, -80], "600 K": [-701, -503, -308, -137], "900 K": [-755, -556, -360, -173]}, "seebeck_coefficient_with_scattering_by_density_of_states_microvolt_per_K": {"300 K": [-532, -335, -153, -38], "600 K": [-633, -436, -244, -98], "900 K": [-704, -506, -312, -150]}, "seebeck_coefficient_by_axis_microvolt_per_K": {"best conducting": {"300 K": [-603, -406, -219, -89], "600 K": [-714, -516, -321, -148], "900 K": [-766, -568, -371, -181]}, "second": {"300 K": [-583, -385, -196, -50], "600 K": [-664, -466, -270, -88], "900 K": [-707, -509, -312, -123]}, "third": {"300 K": [-574, -377, -187, -34], "600 K": [-654, -456, -261, -87], "900 K": [-714, -516, -320, -149]}}, "conductivity_over_relaxation_time_1e18_per_ohm_m_s": {"300 K": [0.028, 0.28, 2.8, 25], "600 K": [0.026, 0.26, 2.6, 24], "900 K": [0.025, 0.25, 2.4, 23]}, "conductivity_over_relaxation_time_by_axis_1e18_per_ohm_m_s": {"best conducting": {"300 K": [0.059, 0.59, 5.9, 60], "600 K": [0.059, 0.59, 6.0, 60], "900 K": [0.059, 0.59, 5.9, 59]}, "second": {"300 K": [0.019, 0.19, 1.8, 13], "600 K": [0.015, 0.15, 1.4, 10], "900 K": [0.011, 0.11, 1.1, 8.4]}, "third": {"300 K": [0.0067, 0.067, 0.63, 3.6], "600 K": [0.0047, 0.047, 0.45, 2.9], "900 K": [0.0035, 0.035, 0.34, 2.6]}}, "fermi_level_above_the_conduction_band_bottom_eV": {"300 K": [-0.11, -0.05, 0.02, 0.14], "600 K": [-0.29, -0.17, -0.04, 0.12], "900 K": [-0.48, -0.31, -0.12, 0.09]}, "conductivity_mass_in_electron_masses": {"300 K": [0.99, 0.99, 1.0, 1.1], "600 K": [1.1, 1.1, 1.1, 1.2], "900 K": [1.1, 1.1, 1.2, 1.2]}, "seebeck_mass_in_electron_masses": {"300 K": [2.2, 2.2, 2.3, 2.8], "600 K": [2.5, 2.5, 2.5, 2.7], "900 K": [2.5, 2.5, 2.5, 2.5]}, "highest_power_factor_over_relaxation_time_1e10_W_per_m_K2_s": {"300 K": 16, "600 K": 45, "900 K": 70}, "doping_at_that_power_factor_per_cm3": {"300 K": 8e+20, "600 K": 1e+21, "900 K": 1e+21}, "seebeck_coefficient_at_that_power_factor_microvolt_per_K": {"300 K": -91, "600 K": -139, "900 K": -173}, "with_a_coefficient_of_at_least_100_microvolt_per_K": {"highest_power_factor_over_relaxation_time_1e10_W_per_m_K2_s": {"300 K": 16}, "doping_at_that_power_factor_per_cm3": {"300 K": 6e+20}, "seebeck_coefficient_at_that_power_factor_microvolt_per_K": {"300 K": -101}}, "gap_of_these_bands_eV": 5.03}, "ground_state": {"method": "r²SCAN", "program": "dft", "energy_above_hull_meV_per_atom": 22, "magnetic_order": "none"}, "notes_on_the_results": {"notes": ["The bands are r²SCAN's, corrected by a fit to HSE06's own levels at 68 k-points. Near the edges the fit misses a point that is left out of it by about 3 meV, on average.", "The bands have a gap of 5.03 eV, against a gap of 3.51 eV in r²SCAN with spin–orbit coupling.", "Within 0.3 eV of their bottom, the conduction bands have minima at a point near k = (0.01, 0.51, 0) (2 valleys) and at Γ (one valley, 0.27 eV higher). Here k is in the reciprocal axes of the conventional cell. Valleys with a barrier of under 15 meV between them count as one.", "The values without an axis are for grains of all orientations side by side. In so low a symmetry the axes are the conductivity's principal ones, which are found anew at each doping and temperature. It can conduct under 5% as well along the third as it does at best, so the coefficient there is of little use.", "The highest power factor is sought among the dopings of 10¹⁷ to 10²¹ per cm³ that give the coefficient the carriers' own sign, and leave the Fermi level within 0.5 eV of the gap. At 900 K it is still rising at one of those limits. At 300 K its coefficient is under 100 μV/K in size, so the carriers' own conduction of heat would leave a poor thermoelectric."]}, "run_times": {"this_property": ["r²SCAN+SOC single point with band energies, 4 runs (6 atoms, 100 k-points): from 15 s (bands at 149 k-points) to 19 s (bands at 267 k-points) on 16 vCPUs (Intel Xeon), summing to 65 s.", "r²SCAN+SOC single point with band energies, 3 runs (6 atoms, 100 k-points): from 7 s (bands at 9 k-points) to 16 s (bands at 16 k-points) on 4 vCPUs, summing to 31 s.", "Gaussian-process model of a hybrid's correction to the bands, 3 runs: 1 to 2 s each on 4 vCPUs (AMD EPYC), summing to 5 s.", "HSE06+SOC single point with band energies, 2 runs (6 atoms, 63 k-points, light settings): 34 s (bands at 20 k-points) and 38 s (bands at 28 k-points) on 16 vCPUs (Intel Xeon).", "BoltzTraP2, band interpolation and Boltzmann transport (6 atoms, 3 bands, 623 irreducible k-points): 9 s on 4 vCPUs (AMD EPYC).", "BoltzTraP2, band interpolation and search for valleys (6 atoms, 3 bands, 623 irreducible k-points): 7 s on 4 vCPUs (AMD EPYC).", "Together these used 40 vCPU-minutes."]}}